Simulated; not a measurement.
{"formula": "CaAl2Te4", "space_group": "P4/nbm", "property": "point defect", "of": {"defect": "interstitial Te"}, "method": {"name": "r²SCAN+rVV10 supercell at one k-point, searched from several starting structures in PBEsol, corrected for its size, and set against HSE06's band edges", "program": "VASP 6.6.1, with our DFT code for the band edges and the permittivity, and pydefect 0.10.1 for the correction"}, "notes": ["Charges from +2 to −2 were calculated, in a supercell of 56 atoms whose images lie 13.2 Å apart. There, at one mean-value k-point, away from Γ, VASP relaxed 15 defect structures with PBEsol, and then, with r²SCAN+rVV10, the best at each charge that the defect held. A relaxation stops, often at its first step in the second functional, once it is predicted to gain under 4 meV more in the first or 8 meV in the second, and that gain is counted. One that runs out of steps may have up to 50 meV left. The size correction (after Kumagai and Oba) uses a static permittivity of 12.2 to 12.9 by axis.", "The remaining notes are on the crystal's structure and ground state.", "The gap in r²SCAN+rVV10 is typically 20 to 30% too narrow, by our tests.", "With spin–orbit coupling a gap in r²SCAN+rVV10 is usually too narrow, so it needn't be nearer the real one than the gap without."], "caution": "Some of these results are doubtful; see the notes after them.", "values": {"host_band_gap_eV": 1.98, "stable_charges": [2, 1, 0, -1], "transition_levels": [{"charges": "+2/+1", "above_valence_band_eV": 1.12, "below_conduction_band_eV": 0.85}, {"charges": "+1/0", "above_valence_band_eV": 1.22, "below_conduction_band_eV": 0.75}, {"charges": "0/-1", "above_valence_band_eV": 1.73, "below_conduction_band_eV": 0.24}], "formation_energy_with_fermi_level_at_valence_band_top_eV": {"+2": -0.68, "+1": 0.44, "0": 1.66, "-1": 3.4, "-2": 5.47}, "formation_energy_with_fermi_level_in_mid_gap_eV": 1.29, "growth_for_these_energies": {"favours_the_defect": "most", "chemical_potentials_from_elements_at_0_K_eV": {"Te": -0.03}, "in_equilibrium_with": ["the phases into which the crystal would decompose, in its place", "solid Al₂Te₃ from the Materials Project", "solid Al₂Te₅ from the Materials Project"]}, "opposite_growth": {"chemical_potentials_from_elements_at_0_K_eV": {"Te": -0.74}, "in_equilibrium_with": ["the phases into which the crystal would decompose, in its place", "solid Al₂Te₃ from the Materials Project", "solid Al₇Te₁₀ from the Materials Project"], "adds_to_formation_energy_eV": 0.71}, "unpaired_electrons": {"+2": 0, "+1": 1, "0": 0, "-1": 1}, "capture_of_a_carrier": {"charge_before": 1, "captures": "hole", "zero_phonon_line_eV": 1.12, "relaxation_energy_eV": 0.5, "mean_phonon_energy_meV": 16, "huang_rhys_factor": 31.7, "classical_barrier_to_nonradiative_capture_eV": 0.19, "emission_peak_if_radiative_eV": 0.62, "emission_width_at_300_K_eV": 0.38}}, "structure": {"origin_choice": 2, "cell": {"a": 8.08, "c": 6.703}, "sites": [["Ca", "2a", 0.25, 0.25, 0], ["Al", "2c", 0.75, 0.25, 0], ["Al", "2d", 0.75, 0.25, 0.5], ["Te", "8m", 0.0725, 0.9275, 0.2474]], "relaxed_in": "r²SCAN+rVV10", "starting_structure": "a calculated one, made by putting other elements into a structure from the Materials Project or the Crystallography Open Database and relaxing it with the learned potential PET-OMat"}, "ground_state": {"method": "r²SCAN+rVV10", "program": "our DFT code", "energy_above_hull_meV_per_atom": 7, "magnetic_order": "none"}, "notes_on_the_results": {"notes": ["Aligned by the mean electrostatic potential, HSE06's valence-band top lies 0.25 eV below r²SCAN+rVV10's, and its conduction-band bottom 0.05 eV above r²SCAN+rVV10's, whose gap is 1.69 eV with the supercell's settings. These values leave out spin–orbit coupling, which narrows the ground state's gap by 0.12 eV. Unless it is said below, a deep level stays put while those edges move, so its depth changes by that edge's shift.", "At a charge of −1, with one unpaired electron and 66% of the atoms' spin on one Te, it has 2 Ca at 3.03 Å and 8 Te at 3.53 to 3.61 Å. At a charge of 0, it has 2 Al at 2.83 to 3.17 Å, 2 Te at 2.85 to 3.02 Å and 1 Ca at 3.06 Å, and one Te atom has moved 0.9 Å away from it. At a charge of +1, with one unpaired electron and 52% of the atoms' spin on one Te, it has 4 Te at 3.02 to 3.33 Å and 1 Ca at 3.14 Å, and one Ca atom has moved 1.3 Å away from it. At a charge of +2, it has 4 Te at 3.04 Å and 1 Ca at 3.30 Å, and one Ca atom has moved 1.6 Å away from it.", "These energies put the crystal 7 meV per atom above its competing phases of other formulas, which is within the functional's error, so it is taken as level with them, which narrows the chemical potentials' range or fixes them. From its element at 0 K, whatever else that would form, it costs 0.03 eV less.", "At a charge of +1 the defect can capture a hole from the valence-band top, which frees 1.12 eV. The atoms then move, by 6.7 amu^½ Å in mass-weighted distance, and give 0.50 eV to phonons, so the emission peaks at 0.62 eV. Of that relaxation, 0.05 eV is the correction for the cell's size, mostly for the ions' polarisation beyond it. The motion and its forces are only those within the cell. By the forces that set off that motion, the phonons' mean energy is 16 meV, and so the Huang–Rhys factor is 32. That makes the band 0.21 eV wide at half its height in the cold, and 0.38 eV at 300 K. The two states' parabolas cross 0.19 eV up, which is the classical barrier to capture without light. Any error in HSE06's gap passes into these energies. Stiff modes rule the phonons' mean energy, so the Huang–Rhys factor is a lower bound. In our tests in GaN, this method's emission peaks were 0.15 to 0.9 eV too low.", "With the Fermi level less than 0.34 eV above the valence-band top its energy is below zero, so it would form until it had pushed the Fermi level back.", "The charge +1 is stable by only 0.05 eV, which is within this method's error, so it may not be stable at all. Each charge's spin was chosen at a k-point that splits degenerate levels, and in PBEsol unless another came close there, so a higher one may be the true one. Only its likeliest places were calculated, so a lower one may have been missed. Only the nearest neighbours are listed, so longer bonds may be left out."], "on_the_method": {"known_error": "This sort of defect wasn't checked systematically, but donors' levels deeper than 0.1 eV were 0.4 eV from measured ones on average, and anion vacancies' 0.6 eV; formation energies were 0.5 eV off for Schottky and Frenkel pairs, nearly all in halides, and a like calculation of neutral oxygen vacancies was 0.8 eV off."}}, "run_times": {"this_property": ["Our DFT code, r²SCAN single point, 2 runs (14 atoms): 10 s (24 k-points) and 15 s (96 k-points) on 4 vCPUs (AMD EPYC).", "Our DFT code, r²SCAN single point with band energies (14 atoms, 24 k-points, bands at 53 k-points): 12 s on 16 vCPUs (AMD EPYC).", "Our DFT code, r²SCAN single point with band energies (14 atoms, 24 k-points, bands at 28 k-points): 20 s on 4 vCPUs (AMD EPYC).", "Our DFT code, HSE06 single point with band energies (14 atoms, 36 k-points, bands at 1 k-point): 53 s on 16 vCPUs (AMD EPYC).", "Our DFT code, r²SCAN single point with band energies (14 atoms, 54 k-points, bands at 4 k-points): 14 s on 4 vCPUs (Intel Xeon).", "Our DFT code, r²SCAN DFPT Γ-point phonons, permittivity and Born charges with their ground state (14 atoms, 36 k-points, further k-points of its own for the field's response): 1.8 min on 16 vCPUs (Intel Xeon).", "pydefect, finite-size charge corrections, 15 runs: 2 to 4 s each on 4 vCPUs, summing to 35 s.", "Its runs, timed or not, include those on the perfect crystal, and any on an element, but not those behind its hull of competing phases."]}}